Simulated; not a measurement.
{"step": "Rh(hfac)(CO)2* + O* → Rh(CF3C(O)CC(CF3)O)(CO)2* + OH*", "covered_by": "O*, 10 in the cell, or 5.6 a nm²", "abbreviations": {"hfac": "hexafluoroacetylacetonate, C5HO2F6"}, "face": "Rh(211)", "about": "Part of a network of reactions for the thermal atomic layer deposition of Rh on itself. The slab was cut from the crystal at rev-vdW-DF2's lattice (a = 3.811 Å), and is 8.4 Å thick, with its lowest 50% of atoms held. It has (111) terraces three atoms wide, between (100) steps. In rev-vdW-DF2's tests of this slab with Cl, CO and an adatom, a finer k-mesh than the energies' moved an energy of adsorption by up to 0.02 eV (1.3%), a wider cell (where the site was the same) by 0.006 eV (0.4%), and more held layers by 0.03 eV (1.7%), where the percentages are of those energies' mean size. The clean slab has no moment in rev-vdW-DF2, but r²SCAN+rVV10 has a magnetic state that is 2 meV an atom lower, which isn't used.", "method": "Plane-wave PAW DFT in our DFT code. rev-vdW-DF2 made the structures and vibrations, from starts that learned potentials proposed, and r²SCAN+rVV10, optB88-vdW and RPBE are single points on those structures. optB88-vdW is close kin to rev-vdW-DF2, so their agreement shows little. RPBE has no dispersion, so it binds large fragments too weakly, to the slab and to each other. A star marks what is adsorbed. Energies are electronic, with no zero-point energy unless they say so. PET-MAD ran with D3 dispersion. The slab is Rh120, with its lowest 60 atoms held, in a cell of 1.78 nm² by 25 Å, with a dipole correction. Its k-mesh is 2×2 shifted for structures and 2×2 shifted for energies, which are extrapolated from a Gaussian smearing of 0.2 eV. Each energy had a search for lower electronic states. rev-vdW-DF2's also tested for a magnet, and the other methods have spin only where it found one. In a bond or a structure the slab's atoms are marked (s) and the layer's (l), and z is from the slab's highest atom under the layer alone. Atoms count as bonded within 1.22 times the sum of their covalent radii plus 0.1 Å, and hollows of different stacking aren't told apart. Wavenumbers are with the slab held still, so by the reduced mass the stretch of a bond to one of its atoms is too low, by up to about half where that atom is much the lighter. The layer is held still too, so the stretch of a heavy atom's bond to one of its light atoms can be several times too low. The layer's copies are spectators, and whatever the equation names is added to them. Every structure has that same count, which stay whole on the slab but are arranged anew, and its energy is taken against the layer alone, as its own search arranged it, which needn't be the lowest way. What is added can squeeze the spectators into the rest of a small cell, which can cost more than on a wide face at this coverage. Only a metal atom that is added, bare or in a complex, may bond to spectators, and not if one of its ligands is their like. Any other bond to one counts as another species, and so as another step. Whether such a layer would form, or last at a process's temperature, isn't tested here. Each reactant and product is at its lowest found, in a cell of its own with the whole layer. But Rh(hfac)(CO)2* was sought by landing the free molecule, so a lower form may lie behind a barrier. A path may pass through such a form, and the values still count from the given one.", "the_layer_alone_in_rev-vdW-DF2": {"copies_by_their_bonds": {"O to 3 Rh": 10}}, "search": "The learned potential PET-MAD began 18 scans and 40 guesses with the bonds half made, tried tops in 64 further arrangements of the spectators, and refined the lowest. DFT tried 3 of its lowest paths, and a lower one may exist. Moves between sites, of the spectators too, are taken to be faster than the step.", "known_errors": ["Against 15 barriers of small molecules on Ru, Rh, Ir and NiAl, derived from measurements (three are those of functionals that match molecular beams, one of them RPBE), the mean absolute error was 0.41 eV (46% of the mean size) in rev-vdW-DF2, 0.50 (55%) in r²SCAN+rVV10, 0.35 (39%) in optB88-vdW and 0.16 (18%) in RPBE. On average rev-vdW-DF2 put the 7 from the gas 0.56 eV (77%) too low, the 5 splittings on the surface 0.29 eV (31%) too low and the 3 recombinations 0.28 eV (22%) too high. In rev-vdW-DF2, 29 differences between them of over 0.2 eV (0.87 on average) were 58% off, and 86% had the right sign. So rev-vdW-DF2 missed our pass mark (0.2 eV and 25%, with differences under 50% off and 85% right in sign). RPBE met it. Trends between faces are barely tested. No measured case had a halogen, a precursor or a large ligand, or was on Mo or a silicide.", "In all 26 whole reactions that were checked against tabulated enthalpies (of metal halides, carbonyls and RuO₄), all four methods put the way from the gaseous precursor to the film too far uphill, by a mean 1.6 to 1.9 eV a molecule (47% to 57% of the mean size). Their spread doesn't show this error, and how it's shared among the steps is unknown.", "That check is of clean faces. Among spectators only two values were checked, water's binding among O on Ru and CO's barrier to burning among O on Rh (with 0.44 of a layer, against the measured 0.5), and the mean absolute error was 0.18 eV (20% of the mean size) in rev-vdW-DF2, 0.33 (37%) in r²SCAN+rVV10, 0.18 (21%) in optB88-vdW and 0.27 (30%) in RPBE. These are too few for a pass.", "A lower arrangement may exist. A fragment that is no step's reactant has seldom had such a start.", "Of 161 random states and tops on covered faces, a search twice as long from another seed found one lower by over 0.1 eV for 29 (18%), by 1.12 eV at most, and only a higher one for 25. It found one for 1 of the 2 that had none.", "In 14 random cases with no spin in the narrower cells, VASP's r²SCAN+rVV10 gave the saddles' heights over their two ends within 0.008 eV of this program's on average (1.0% of their mean size), and 0.04 eV at worst."], "outcome": "The top is a saddle that was converged on DFT's forces, with a negative curvature along its mode. DFT relaxations from its two sides gave the structures before and after it. Those could stop at 0.05 eV/Å, so either may be a shelf and no true minimum.", "top_above_the_reactants_eV": {"covered": {"rev-vdW-DF2": 2.03, "r²SCAN+rVV10": 1.93, "optB88-vdW": 2.15, "RPBE": 2.82, "range": "0.89 eV, 40% of their mean size (0.22 eV without RPBE)"}, "clean": {"rev-vdW-DF2": 2.14, "r²SCAN+rVV10": 2.07, "optB88-vdW": 2.3, "RPBE": 2.82}}, "rise_of_the_top_from_the_clean_face_eV": {"rev-vdW-DF2": 2.52, "r²SCAN+rVV10": 2.6, "optB88-vdW": 2.47, "RPBE": 2.67, "range": "0.20 eV, 8% of their mean size (0.13 eV without RPBE)", "signs": "agree"}, "rates": {"about": "By transition-state theory, at kT/h over the highest in free energy of the top and the two sides, with no tunnelling, diffusion or count of equivalent paths. Where two fragments meet, a constant is per site, and is to be multiplied by both coverages. The adsorbate's atoms vibrate harmonically on a rigid slab, with imaginary modes and those under 50 cm⁻¹ raised to that, which understates the entropy of what is loosely bound. They leave out the layer's own vibrations and the entropy of its arrangements. The products apart have no energy here, so no rise to them is counted.", "°C": [200, 300, 400], "forward": {"rev-vdW-DF2_zero_point_change_to_the_top_eV": -0.22, "rev-vdW-DF2_prefactor_over_the_top_at_300_°C_per_s": "6.2e+12", "log10_rate_constant_per_s": {"rev-vdW-DF2": [-6.6, -3.1, -0.7], "r²SCAN+rVV10": [-5.5, -2.2, 0.1], "optB88-vdW": [-7.8, -4.1, -1.5], "RPBE": [-15.0, -10.0, -6.6], "range": [9.5, 7.8, 6.7], "range_without_RPBE": [2.3, 1.9, 1.6]}}}, "in_rev-vdW-DF2": {"apart": {"Rh(hfac)(CO)2*": "Rh to 5 Rh; C to 1 Rh; C to 2 Rh", "O*": "O to 3 Rh"}, "along_the_path": {"before": {"eV_against_the_top_on_the_structures_mesh": -1.19, "parting_C8–H9_Å": 1.1, "forming_H9–O20_Å": 2.41, "bonded": "Rh to 5 Rh; C to 1 Rh (×3); C to 2 Rh; O to 3 Rh"}, "top": {"eV_against_the_top_on_the_structures_mesh": 0.0, "parting_C8–H9_Å": 1.44, "forming_H9–O20_Å": 1.27, "bonded": "Rh to 4 Rh; C to 1 Rh (×4); C to 2 Rh; O to 2 Rh"}, "after": {"eV_against_the_top_on_the_structures_mesh": -0.81, "parting_C8–H9_Å": 2.79, "forming_H9–O20_Å": 0.98, "bonded": "Rh to 5 Rh; C to 1 Rh (×4); C to 2 Rh; O to 2 Rh"}}, "at_the_top": {"bonds_to_the_slab_Å": {"Rh1–Rh(s)": [2.61, 2.81, 2.91, 2.91], "C2–Rh(s)": [2.03], "C4–Rh(s)": [1.9], "C7–Rh(s)": [2.17], "C8–Rh(s)": [2.13, 2.22], "C10–Rh(s)": [2.35], "O20–Rh(s)": [2.02, 2.04]}, "own_bonds_Å": {"Rh1–C2": 1.99, "C2–O3": 1.17, "Rh1–C4": 2.1, "C4–O5": 1.17, "Rh1–O6": 2.04, "O6–C7": 1.32, "C7–C8": 1.48, "C8–C10": 1.46, "Rh1–O11": 2.15, "C10–O11": 1.29, "C10–C12": 1.54, "C12–F13": 1.35, "C12–F14": 1.36, "C12–F15": 1.34, "C7–C16": 1.54, "C16–F17": 1.34, "C16–F18": 1.35, "C16–F19": 1.35}, "bader_charge_e": -1.25, "bader_charges_e": {"Rh1": 0.65, "C2": 0.86, "O3": -1.06, "C4": 0.86, "O5": -1.05, "O6": -0.95, "C7": 0.64, "C8": -0.34, "C10": 0.73, "O11": -1.03, "C12": 1.77, "F13": -0.61, "F14": -0.64, "F15": -0.63, "C16": 1.8, "F17": -0.63, "F18": -0.62, "F19": -0.61, "O20": -0.82}, "work_function_eV": {"the_layer_alone": 5.63, "with_it": 6.19}, "wavenumbers_cm-1": "1649i 42 45 47 58 64 69 74 81 97 102 114 126 141 172 194 208 213 218 241 270 278 304 321 341 362 379 393 399 424 427 445 452 469 474 487 496 511 564 575 603 642 651 714 775 836 1008 1067 1084 1093 1108 1129 1182 1203 1216 1271 1287 1315 1825 1844", "to_the_nearest_spectators_Å": ["C2–O(l) 3.00", "F15–O(l) 3.01", "C4–O(l) 3.01"], "structure_Å": "Rh1 0.00 0.00 1.11; C2 0.02 -1.98 1.31; O3 0.55 -2.75 2.01; C4 2.09 0.16 1.22; O5 2.49 0.25 2.32; O6 -1.46 0.02 2.53; C7 -2.53 0.61 2.04; C8 -2.46 2.00 1.56; H9 -3.78 2.54 1.34; C10 -1.17 2.67 1.70; O11 -0.02 2.11 1.49; C12 -1.07 3.91 2.62; F13 -0.78 3.49 3.87; F14 -2.23 4.60 2.68; F15 -0.09 4.74 2.22; C16 -3.80 0.02 2.68; F17 -4.95 0.47 2.14; F18 -3.80 -1.33 2.59; F19 -3.81 0.34 4.00; O20 -4.85 2.71 0.69; Rh(s) 0.01 1.02 -1.62; Rh(s) 2.29 0.14 -0.67; Rh(s) -2.24 0.54 -0.11; Rh(s) -1.50 -2.09 -0.04; Rh(s) -2.47 3.27 -0.15; Rh(s) -5.11 4.02 -0.85; Rh(s) -4.54 1.50 -0.90; O(l) -2.48 -3.59 0.87; O(l) 1.48 6.73 0.61; O(l) 3.81 -2.28 0.86"}}, "notes": ["Rh(hfac)(CO)2* is bound differently on the clean face (Rh to 5 Rh; C to 1 Rh (×4); O to 1 Rh), so the two faces' values are of unlike states.", "Some of the clean face's values are from a cell of another width."], "run_times": ["a search for a fragment's layers with the learned potential PET-MAD (160 atoms): 5,590 s on 16 vCPUs (Intel Xeon).", "anneals by molecular dynamics, and relaxations with a learned potential, and not DFT (130 atoms): 33 s on one shared H100.", "relaxations with a learned potential, and not DFT (130 atoms): 1 s on one shared H100.", "rev-vdW-DF2 relaxation of a slab in our DFT code, 4 runs (130 atoms): 107 to 210 s each on 16 vCPUs (AMD EPYC, Intel Xeon).", "rev-vdW-DF2 single point on a slab in our DFT code, with a search for lower electronic states, 4 runs (130 to 150 atoms): 99 to 1,205 s each on 16 vCPUs (AMD EPYC, Intel Xeon).", "a search for a fragment's poses with the learned potential PET-MAD (139 atoms): 3,197 s on 16 vCPUs (Intel Xeon).", "a search for a step's saddles with the learned potential PET-MAD, 2 runs (140 to 150 atoms): 1,154 to 5,437 s each on 16 vCPUs (AMD EPYC, Intel Xeon).", "a search for a fragment's poses among spectators with the learned potential PET-MAD (149 atoms): 2,666 s on 16 vCPUs (Intel Xeon).", "rev-vdW-DF2 search for a saddle and its ends in our DFT code, with the learned potential PET-MAD choosing the steps (150 atoms): 2,766 s on 16 vCPUs (AMD EPYC).", "r²SCAN+rVV10 single point on a slab in our DFT code, with a search for lower electronic states, 2 runs (130 to 150 atoms): 222 to 361 s each on 16 vCPUs (AMD EPYC).", "optB88-vdW single point on a slab in our DFT code, with a search for lower electronic states, 2 runs (130 to 150 atoms): 93 to 114 s each on 16 vCPUs (AMD EPYC).", "RPBE single point on a slab in our DFT code, with a search for lower electronic states, 2 runs (130 to 150 atoms): 68 to 149 s each on 16 vCPUs (AMD EPYC, Intel Xeon).", "rev-vdW-DF2 force constants of an adsorbate by finite differences in our DFT code, 4 runs (150 atoms): 1,753 to 3,151 s each on 16 vCPUs (AMD EPYC, Intel Xeon)."]}